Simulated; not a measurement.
{"formula": "HoVO3", "space_group": "Pnma", "property": "dielectric response", "method": {"name": "r²SCAN+U (U = 1 eV on V) finite displacements for the vibrations and the Born charges, by forces and Berry phases, and HSE06 perturbation theory for the electronic permittivity, at 0 K, in its magnetic order", "program": "our DFT code", "known_error": "In our tests of this method on magnetic insulators in which HSE06 gave a value, most of them with a U, the electronic permittivity was typically 5% from the measured one (12 crystals, whose mean errors reached 10%), and the static one typically 7% (15, many measured at room temperature, whose mean errors reached 21%), but no tested crystal had 4f in the core."}, "notes": ["Perturbation theory here doesn't take r²SCAN with spin, so the electronic permittivity is HSE06's, on the same structure.", "The indices and the reflectance, at normal incidence, hold well below the gap and above the vibrations, and the polarisability is by Clausius and Mossotti's relation. A single permittivity is a mean over directions, and the single index and the reflectance follow from the mean electronic permittivity. The principal indices are listed lowest first, and the birefringence is their spread.", "Tensors have x along a and y in the plane of a and b, and a Born tensor is that of the atom at its site's listed position, with a row for each direction of the field. An element's sites are numbered in the structure's order.", "The listed frequencies are harmonic, at Γ and transverse, with each degenerate set given once. Stability away from Γ wasn't calculated.", "The remaining notes are on the crystal's structure and ground state.", "Ho is calculated as trivalent, with its 4f electrons held in the core, so their moment and levels are left out. Its PAW file is pslibrary's, regenerated with an added f projector that was set by agreement with VASP.", "In our tests on oxides, the gap in r²SCAN with a U missed measured ones by 0.5 eV on average, and was about as often too wide as too narrow.", "r²SCAN+U can choose the wrong magnetic order, or give one to a crystal that really has none."], "caution": "Some of these results are doubtful; see the notes after them.", "structure": {"cell": {"a": 5.597, "b": 7.519, "c": 5.264}, "sites": [["Ho", "4c", 0.0725, 0.25, 0.4758], ["V", "4a", 0, 0, 0], ["O", "4c", 0.4598, 0.25, 0.6176], ["O", "8d", 0.2008, 0.5595, 0.6844]], "relaxed_in": "r²SCAN+U (U = 1 eV on V)", "starting_structure": "a measured one from the Crystallography Open Database"}, "values": {"static_permittivity": 18.2, "electronic_permittivity": 4.67, "ionic_permittivity": 13.6, "refractive_index": 2.16, "principal_refractive_indices": [2.135, 2.15, 2.2], "birefringence": 0.065, "reflectance_below_the_gap": 0.135, "electronic_polarisability_Å3_per_formula_unit": 7.28, "static_permittivity_tensor": [[17.7, 0, 0], [0, 20.3, 0], [0, 0, 16.7]], "electronic_permittivity_tensor": [[4.84, 0, 0], [0, 4.62, 0], [0, 0, 4.56]], "born_charges_e": [{"site": "Ho", "mean": 3.97, "tensor": [[4.16, 0, 0.32], [0, 3.73, 0], [0.02, 0, 4.03]]}, {"site": "V", "mean": 3.65, "tensor": [[3.92, 0.21, 0.4], [0.07, 3.89, -0.44], [0.69, 0.01, 3.12]]}, {"site": "O1", "mean": -2.59, "tensor": [[-2.01, 0, -0.28], [0, -3.51, 0], [-0.21, 0, -2.24]]}, {"site": "O2", "mean": -2.52, "tensor": [[-3.04, 0.29, 0.54], [0.28, -2.05, -0.01], [0.71, -0.16, -2.46]]}], "infrared_active_frequencies_cm-1": [114, 130, 164, 181, 198, 213, 276, 302, 320, 327, 334, 344, 361, 366, 381, 403, 411, 446, 478, 511, 513, 532, 542, 556, 562], "permittivity_that_each_adds": [0.0, 0.15, 2.36, 1.95, 0.01, 1.24, 0.56, 0.14, 1.28, 0.12, 0.04, 0.38, 0.03, 0.12, 1.37, 1.14, 0.47, 0.68, 0.35, 0.0, 0.01, 0.24, 0.4, 0.26, 0.25], "other_optical_frequencies_cm-1": [77, 104, 112, 121, 132, 136, 163, 176, 231, 255, 271, 285, 304, 321, 345, 360, 360, 371, 393, 429, 454, 455, 488, 494, 506, 520, 527, 537, 541, 668, 671, 701], "highest_polar_longitudinal_frequency_cm-1": 740}, "ground_state": {"method": "r²SCAN+U", "program": "our DFT code", "energy_above_hull_meV_per_atom": 0, "magnetic_order_without_4f_moments": "antiferromagnetic"}, "notes_on_the_results": {"notes": ["Of the 13.6 that the ions add to the mean permittivity, 2.36 comes from the vibration at 164 cm⁻¹ (kinetic energy 46% O, 29% Ho and 25% V), 1.95 from that at 181 cm⁻¹ (35% Ho, 33% O and 32% V) and 1.37 from that at 381 cm⁻¹ (54% O and 46% V). The lowest vibration that adds 0.1 or more is at 130 cm⁻¹ (87% Ho and 10% V), and adds 0.15. The polar vibrations' mean frequency, weighted by what each adds and taken over inverse squares, is 238 cm⁻¹.", "The lowest optical vibration's kinetic energy is 83% Ho and 11% O, and the highest one's 100% O.", "Where the gap without exact exchange is narrow or closed, as it is here, HSE06's electronic permittivity can be far off.", "The structure's symmetry forbids piezoelectricity.", "For comparison, the crystal was relaxed again and calculated wholly in PBEsol, with a U of 2.4 eV on V. Its volume there is 1.3% smaller. Its gap on the k-mesh is then 1.41 eV. That gives a mean electronic permittivity of 5.71 and a static one of 19.1, with the lowest vibration at 75 cm⁻¹. That relaxation, and any run in PBEsol with phonons or Berry phases, count in this record's times, but not in its values."]}, "run_times": {"this_property": ["Our DFT code, r²SCAN+U finite-difference Γ-point phonons with their ground state (20 atoms, 96 k-points, spin-polarised): 22 min on 16 vCPUs (AMD EPYC).", "Our DFT code, r²SCAN+U single point with Berry-phase polarisation, 18 runs (20 atoms, 245 k-points, spin-polarised): 30 s to 2.6 min each on 16 vCPUs, summing to 25 min.", "Our DFT code, HSE06 single point (20 atoms, 36 k-points, spin-polarised): 4.3 min on 16 vCPUs (AMD EPYC).", "Our DFT code, HSE06 DFPT permittivity and Born charges with their ground state (20 atoms, 36 k-points, spin-polarised): 18 min on 32 vCPUs (AMD EPYC).", "Our DFT code, PBEsol+U single point, 4 runs (20 atoms, spin-polarised): from 13 s (24 k-points, light settings) to 37 s (54 k-points) on 4 vCPUs (AMD EPYC), summing to 93 s.", "Our DFT code, PBEsol+U single point (20 atoms, 200 k-points, spin-polarised): 28 s on 16 vCPUs (AMD EPYC).", "Our DFT code, PBEsol+U search for the lowest filling of the orbitals, 2 runs (20 atoms, 18 k-points, spin-polarised, light settings): 14 to 65 s each on 4 vCPUs (AMD EPYC).", "Our DFT code, PBEsol+U relaxation (20 atoms, 54 k-points, spin-polarised, 5 steps): 46 s on 16 vCPUs (AMD EPYC).", "Our DFT code, PBEsol+U single point with band energies, 3 runs (20 atoms, 200 k-points, spin-polarised): from 21 s (bands at 42 k-points) to 31 s (bands at 101 k-points) on 16 vCPUs (AMD EPYC), summing to 73 s.", "Our DFT code, PBEsol+U DFPT Γ-point phonons, permittivity and Born charges with their ground state (20 atoms, 96 k-points, 384-point k-mesh for the field's response in a reduced basis, spin-polarised): 29 min on 16 vCPUs (AMD EPYC).", "Together these used 32 vCPU-hours."]}}